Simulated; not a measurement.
{"formula": "Zr2CoCu", "space_group": "P2_1/m", "property": "plasma frequency and Fermi velocity", "method": {"name": "r²SCAN", "program": "The DFT code and BoltzTraP2 26.3.1", "known_error": "In our tests on 28 metals, its plasma frequencies missed the measured ones by 13% in the median and were mostly too high, most of all in the magnets Fe and FeSn, at 1.7 and 2.6 times the measured."}, "notes": ["BoltzTraP2 interpolated the bands from 1584 irreducible k-points. The sums over the Fermi surface are at 300 K, without spin–orbit coupling. The plasma frequency is Drude's, unscreened. All electrons are taken to have one mean free path λ, which isn't calculated. Correlations that make electrons heavier are left out.", "These are the figures of the magnetic order that is given, and can change much with that order.", "The remaining notes are on the crystal's structure and ground state.", "r²SCAN puts the magnetic metals Cr, Fe and Co too low in energy beside many of their compounds, so one that has been made can seem unstable, most of all where that element is among its competing phases."], "caution": "The crystal's structure or ground state is in some doubt; see the notes after the results.", "structure": {"cell": {"a": 5.419, "b": 4.131, "c": 6.563, "beta": 113.13}, "sites": [["Zr", "2e", 0.2125, 0.25, 0.4254], ["Zr", "2e", 0.2329, 0.25, 0.9137], ["Co", "2e", 0.6595, 0.25, 0.294], ["Cu", "2e", 0.6708, 0.25, 0.8001]], "relaxed_in": "r²SCAN", "starting_structure": "a calculated one from the Open Quantum Materials Database"}, "values": {"plasma_frequency_eV": 2.32, "rms_fermi_velocity_1e5_m_per_s": 2.26, "resistivity_times_mean_free_path_1e-16_ohm_m2": 23.1, "lowest_plasma_frequency_eV": 2.3, "highest_plasma_frequency_eV": 2.35, "resistivity_times_mean_free_path_along_best_axis_1e-16_ohm_m2": 21.8, "resistivity_times_mean_free_path_along_worst_axis_1e-16_ohm_m2": 24.8}, "ground_state": {"method": "r²SCAN", "program": "dft", "energy_above_hull_meV_per_atom": 37, "magnetic_order": "antiferromagnetic"}, "notes_on_the_results": {"notes": ["The plasma frequency is 2.35 eV at 3° from [101] and 2.30 across that direction, with a root mean square of 2.32. On their own k-mesh, these sums have 0.68 states per eV and atom at the Fermi level.", "The resistivity times λ is 21.8 × 10⁻¹⁶ Ω m² at 16° from the normal to the bc plane, 22.8 along b and 24.8 at 16° from c, with a harmonic mean of 23.1.", "The remaining notes are on the crystal's structure and ground state.", "Only some starts reach its moments, and DFT often gives such a metal moments that the real one lacks, so this one's may not be real."]}, "run_times": {"this_property": ["r²SCAN single point with band energies, 12 runs (16 atoms, 336 k-points, spin-polarised): from 51 s (bands at 88 k-points) to 1.7 min (bands at 320 k-points) on 16 vCPUs (AMD EPYC), summing to 15 min.", "BoltzTraP2, band interpolation and Boltzmann transport, 4 runs (16 atoms): from 6 s (18 bands, 88 irreducible k-points) to 23 s (18 bands, 1,584 irreducible k-points) on 4 vCPUs (AMD EPYC), summing to 43 s.", "Together these used 4.1 vCPU-hours."]}}